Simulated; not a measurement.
{"formula": "La2Au3Ga4Sn", "space_group": "P-4m2", "property": "optical response and colour of a metal", "method": {"name": "r²SCAN", "program": "dft", "known_error": "In our tests on 21 metals, its reflectance near 633 nm missed the measured one by 4 percentage points in the median, but by 19 to 28 in copper, TiN and AuAl₂, and in an earlier test by 38 in VN."}, "notes": ["The spectrum is that of independent particles, without local fields or spin–orbit coupling. The free electrons' damping isn't calculated, but taken as 0.1 eV. The transitions between bands are smeared by 0.1 eV, and their lifetimes, which would smooth peaks and dips, are left out.", "A reflectance is a flat surface's at normal incidence, and the colour is that of its mirror reflection in daylight. They and ε are means over polarisations. The film is free-standing and has that mean ε, and the sunlight is AM1.5G. The sphere is far smaller than the wavelength, and a value for a range is a mean over photon energy.", "r²SCAN puts the filled d bands of Au too high, so any transitions from them begin too low, in a true metal by some tenths of an eV. r²SCAN misplaces the f levels of La, so the transitions from or to them are unreliable.", "The lowest plasmon is taken as the first energy at which ε₁ rises through zero with an ε₂ under 2, or under 5 if that zero is sharp. The strongest peak of energy loss can lie far higher. Over 8 eV ε₁ often grazes zero, so the plasmon can be many eV wide, and another zero could have counted. Its energy hasn't been tested against measurement."], "structure": {"cell": {"a": 4.432, "c": 10.909}, "sites": [["La", "2g", 0, 0.5, 0.2603], ["Au", "1a", 0, 0, 0], ["Au", "2g", 0, 0.5, 0.6242], ["Ga", "1c", 0.5, 0.5, 0.5], ["Ga", "1d", 0, 0, 0.5], ["Ga", "2g", 0, 0.5, 0.8526], ["Sn", "1b", 0.5, 0.5, 0]], "relaxed_in": "r²SCAN", "starting_structure": "a calculated one from the Alexandria database"}, "values": {"unscreened_plasma_energy_of_free_electrons_eV": 4.59, "least_unscreened_plasma_energy_over_polarisations_eV": 2.94, "polarisation_of_plasmon_and_onset": "across c", "lowest_plasmon_eV": 12.88, "interband_onset_eV": null, "reflectance_percent": {"450 nm": 55, "550 nm": 56, "633 nm": 58, "650 nm": 58}, "permittivity_at_633_nm": {"ε1": -2.0, "ε2": 23}, "interband_ε2": {"0.5 eV": 61, "0.75 eV": 32, "1 eV": 24, "1.25 eV": 25, "1.5 eV": 23, "2 eV": 22, "3 eV": 15, "5 eV": 7.2}, "plasmonic_quality_−ε1/ε2_at_633_nm": 0.09, "colour_CIELAB": {"L*": 79, "a*": 2, "b*": 1, "C*": 2}, "sunlight_absorbed_by_an_opaque_piece_percent": 40, "daylight_through_a_10_nm_film_percent": 22, "width_of_hyperbolic_range_eV": 0.0, "absorption_of_a_small_sphere_in_water_um2_per_um3": {"400 to 700 nm": 14, "700 to 1350 nm": 5.7}, "mean_interband_ε2_from_800_to_2500_nm": 30}, "ground_state": {"method": "r²SCAN", "program": "dft", "energy_above_hull_meV_per_atom": 15, "magnetic_order": "none"}, "notes_on_the_results": {"notes": ["The free electrons' plasma energy is 4.59 eV (5.2 across c and 2.9 along c). The plasmon is given for light polarised across c, where the crystal conducts best. That polarisation's ε₁ first rises through zero at 1.57 eV, but with an ε₂ of 21 that is too damped to count as a plasmon. The lowest zero that is sharp, or has little loss, is the plasmon at 12.88 eV.", "For light polarised across c, the ε₂ of the transitions between bands is already over 1 at 0.3 eV, the lowest energy that is looked at, so no onset is given. A clear window, in which it stays under 1 just above the plasmon, is looked for only where the plasmon lies under 5 eV.", "At 633 nm, by axis, ε is −3.1 + 24i across c and 0.15 + 21i along c. Depending on the polarisation, it reflects 59% across c and 54% along c, a contrast of 5 points.", "The absorption of a small sphere of it in water has no strong, clear peak between 0.5 and 5 eV, but rises to 74 μm² per μm³ by 5 eV. The sphere's plasmon needs ε₁ near −3.5 and a small ε₂.", "From 1.82 eV to 2.69 eV, ε₁ is negative for one polarisation and positive for another, and that is the widest of several such stretches. But to count as hyperbolic it has to be larger in size than ε₂ in both, and no such range is 0.05 eV wide. Within that stretch it comes nearest at 2.52 eV, where ε is −3.0 + 18i across c and 2.0 + 17i along c."]}, "run_times": {"this_property": ["r²SCAN single point with independent-particle optics (10 atoms, 294 k-points, 147-point k-mesh for the optics, 159 bands, k·p interpolation between the k-points): 2.3 min on 4 vCPUs (AMD EPYC)."]}}